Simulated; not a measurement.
{"formula": "Mg3Pd2In2", "space_group": "R-3m", "property": "optical response and colour of a metal", "method": {"name": "r²SCAN", "program": "dft", "known_error": "In our tests on 21 metals, its reflectance near 633 nm missed the measured one by 4 percentage points in the median, but by 19 to 28 in copper, TiN and AuAl₂, and in an earlier test by 38 in VN."}, "notes": ["The spectrum is that of independent particles, without local fields or spin–orbit coupling. The free electrons' damping isn't calculated, but taken as 0.1 eV. The transitions between bands are smeared by 0.1 eV, and their lifetimes, which would smooth peaks and dips, are left out.", "A reflectance is a flat surface's at normal incidence, and the colour is that of its mirror reflection in daylight. They and ε are means over polarisations. The film is free-standing and has that mean ε, and the sunlight is AM1.5G. The sphere is far smaller than the wavelength, and a value for a range is a mean over photon energy. The dip is the lowest clear local minimum from 390 to 750 nm, and its place is only rough.", "The lowest plasmon is taken as the first energy at which ε₁ rises through zero with an ε₂ under 2, or under 5 if that zero is sharp. The strongest peak of energy loss can lie far higher. Over 8 eV ε₁ often grazes zero, so the plasmon can be many eV wide, and another zero could have counted. Its energy hasn't been tested against measurement."], "values": {"unscreened_plasma_energy_of_free_electrons_eV": 6.3, "least_unscreened_plasma_energy_over_polarisations_eV": 3.51, "polarisation_of_plasmon_and_onset": "across c", "lowest_plasmon_eV": 12.47, "interband_onset_eV": null, "reflectance_percent": {"450 nm": 58, "550 nm": 61, "633 nm": 56, "650 nm": 56}, "permittivity_at_633_nm": {"ε1": -4.0, "ε2": 20}, "dip_in_reflectance": {"wavelength_nm": 650, "reflectance_percent": 56}, "interband_ε2": {"0.5 eV": 40, "0.75 eV": 24, "1 eV": 22, "1.25 eV": 24, "1.5 eV": 16, "2 eV": 20, "3 eV": 12, "5 eV": 3.5}, "plasmonic_quality_−ε1/ε2_at_633_nm": 0.2, "colour_CIELAB": {"L*": 82, "a*": -2, "b*": 1, "C*": 2}, "sunlight_absorbed_by_an_opaque_piece_percent": 32, "daylight_through_a_10_nm_film_percent": 23, "width_of_hyperbolic_range_eV": 0.0, "absorption_of_a_small_sphere_in_water_um2_per_um3": {"400 to 700 nm": 17, "700 to 1350 nm": 3.8}, "mean_interband_ε2_from_800_to_2500_nm": 23}, "structure": {"cell": {"a": 4.657, "c": 21.451}, "sites": [["Mg", "3a", 0, 0, 0], ["Mg", "6c", 0, 0, 0.1361], ["Pd", "6c", 0, 0, 0.2622], ["In", "6c", 0, 0, 0.4009]], "relaxed_in": "r²SCAN", "starting_structure": "a calculated one from the Alexandria database"}, "ground_state": {"method": "r²SCAN", "program": "dft", "energy_above_hull_meV_per_atom": 0, "magnetic_order": "none"}, "notes_on_the_results": {"notes": ["The free electrons' plasma energy is 6.30 eV (7.3 across c and 3.5 along c). The plasmon is given for light polarised across c, where the crystal conducts best. With the transitions between bands, the lowest plasmon lies at 12.47 eV, where that polarisation's ε₁ rises through zero and ε₂, with the free electrons' part, is 0.64.", "For light polarised across c, the ε₂ of the transitions between bands is already over 1 at 0.3 eV, the lowest energy that is looked at, so no onset is given. A clear window, in which it stays under 1 just above the plasmon, is looked for only where the plasmon lies under 5 eV.", "At 633 nm, by axis, ε is −3.1 + 13i across c and −5.8 + 35i along c. Depending on the polarisation, it reflects 52% across c and 65% along c, a contrast of 13 points.", "Between 0.5 and 5 eV, a small sphere of it in water absorbs with its most prominent peak at 1.84 eV, where its cross-section for each volume is 16 μm² per μm³ and ε is −5.4 + 9.0i for the polarisation that absorbs most. By 5 eV that cross-section has risen further, to 129. The sphere's plasmon needs ε₁ near −3.5 and a small ε₂.", "From 0.53 eV to 1.78 eV, ε₁ is negative for one polarisation and positive for another. But to count as hyperbolic it has to be larger in size than ε₂ in both, and no such range is 0.05 eV wide. Within that stretch it comes nearest at 1.12 eV, where ε is −38 + 22i across c and 18 + 30i along c.", "The remaining notes are on the crystal's structure and ground state.", "The crystal's relaxation began in space group C2/m with 7 atoms in the primitive cell, and ended within 0.03 Å of the higher symmetry of space group R-3m."]}, "run_times": {"this_property": ["r²SCAN single point with independent-particle optics (7 atoms, 500 k-points, 97 bands, k·p interpolation between the k-points): 1.7 min on 4 vCPUs (AMD EPYC)."]}}